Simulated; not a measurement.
{"formula": "BaSrGaAl", "space_group": "Amm2", "property": "plasma frequency and Fermi velocity", "method": {"name": "r²SCAN", "program": "The DFT code and BoltzTraP2 26.3.1", "known_error": "In our tests on 28 metals, its plasma frequencies missed the measured ones by 13% in the median and were mostly too high, most of all in the magnets Fe and FeSn, at 1.7 and 2.6 times the measured."}, "notes": ["BoltzTraP2 interpolated the bands from 268 irreducible k-points. The sums over the Fermi surface are at 300 K, without spin–orbit coupling. The plasma frequency is Drude's, unscreened. All electrons are taken to have one mean free path λ, which isn't calculated. Correlations that make electrons heavier are left out."], "structure": {"cell": {"a": 4.514, "b": 5.049, "c": 12.276}, "sites": [["Ba", "2a", 0, 0, 0], ["Sr", "2b", 0.5, 0, 0.2815], ["Ga", "2b", 0.5, 0, 0.5932], ["Al", "2a", 0, 0, 0.6986]], "relaxed_in": "r²SCAN", "starting_structure": "a calculated one from the Alexandria database"}, "values": {"plasma_frequency_eV": 2.55, "rms_fermi_velocity_1e5_m_per_s": 2.95, "resistivity_times_mean_free_path_1e-16_ohm_m2": 24.0, "lowest_plasma_frequency_eV": 1.68, "highest_plasma_frequency_eV": 3.1, "resistivity_times_mean_free_path_along_best_axis_1e-16_ohm_m2": 16.3, "resistivity_times_mean_free_path_along_worst_axis_1e-16_ohm_m2": 54.4}, "ground_state": {"method": "r²SCAN", "program": "dft", "energy_above_hull_meV_per_atom": 59, "magnetic_order": "none"}, "notes_on_the_results": {"notes": ["The plasma frequency is 3.10 eV along a, 2.64 along b and 1.68 along c, with a root mean square of 2.55. On their own k-mesh, these sums have 1.00 states per eV and atom at the Fermi level.", "The resistivity times λ is 16.3 × 10⁻¹⁶ Ω m² along a, 22.1 along b and 54.4 along c, with a harmonic mean of 24.0."]}, "run_times": {"this_property": ["r²SCAN single point with band energies, 3 runs (4 atoms, 336 k-points): from 18 s (bands at 320 k-points) to 30 s (bands at 268 k-points) on 4 vCPUs, summing to 70 s.", "BoltzTraP2, band interpolation and Boltzmann transport, 2 runs (4 atoms, 4 bands): 3 s (99 irreducible k-points) and 4 s (268 irreducible k-points) on 4 vCPUs (AMD EPYC).", "Together these used 5.1 vCPU-minutes."]}}